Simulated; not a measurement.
{"formula": "Ag7PbP3S12", "space_group": "P2_1/c", "property": "relaxed structure and ground state", "method": {"name": "r²SCAN+D3", "program": "dft", "in_general": "The crystal is relaxed with density functional theory in a plane-wave PAW code, using r²SCAN+D3, with spin. That is r²SCAN, a meta-GGA functional, with the D3(BJ) correction for dispersion forces. DFT starts from a learned potential's guess (PET-MAD or PET-OMat) where that lies near the starting structure, and from the starting structure too where the guess goes far. A few collinear magnetic orders are tried wherever a moment survives, and the relaxation keeps the starting symmetry unless such an order lowers it. All this is at 0 K, for perfectly ordered crystals, without zero-point energy, spin–orbit coupling or a Hubbard U. D3 adds an attraction between pairs of atoms, whose strength goes by their elements and their numbers of neighbours. It is used with Becke–Johnson damping and without its three-body term. D4 has one, but its pair terms differ too, since they depend on charges and have other fitted numbers. In the binding between layers, chains or molecules, that difference outweighed the triples in about half of 38 crystals that we compared. For some elements the pairs' strength can change abruptly with the number of neighbours, which put steps of up to 75 meV per atom in the energies of their measured crystals as we scaled the cells. Such steps turned up with Cr, Mn, Fe, Co, Ni, Ge, Mo, Tc, Ru, Pd, In, Sn, W, Re, Tl and Pb, though seldom with some of them.", "caveats": ["Spin–orbit coupling, which is left out, may narrow this gap. In our tests on 186 insulators with lead, pooled over methods from PBE and r²SCAN to hybrids and G₀W₀, it took 0.3 eV off the gap in the median, and up to 1.4."]}, "notes": ["The dispersion term of r²SCAN+D3 can change abruptly with an atom's number of neighbours. As we scaled measured crystals' cells, this put steps of up to 6 meV per atom in the energies of some with Pb. We didn't check this crystal or its elements' references for such a step. One could make its cell and energy wrong."], "structure": {"cell": {"a": 10.769, "b": 9.771, "c": 21.141, "beta": 118.86}, "sites": [["Ag", "4e", 0.0182, 0.1091, 0.4274], ["Ag", "4e", 0.0383, 0.607, 0.5646], ["Ag", "4e", 0.3268, 0.1164, 0.2444], ["Ag", "4e", 0.3319, 0.7121, 0.0822], ["Ag", "4e", 0.3548, 0.6419, 0.9162], ["Ag", "4e", 0.3786, 0.5132, 0.53], ["Ag", "4e", 0.3894, 0.0987, 0.758], ["Pb", "4e", 0.0668, 0.5323, 0.2829], ["P", "4e", 0.0253, 0.7462, 0.4155], ["P", "4e", 0.3127, 0.7451, 0.7308], ["P", "4e", 0.3341, 0.2477, 0.4061], ["S", "4e", 0.0877, 0.2447, 0.6948], ["S", "4e", 0.1144, 0.2481, 0.0459], ["S", "4e", 0.1192, 0.2344, 0.3521], ["S", "4e", 0.138, 0.5628, 0.4337], ["S", "4e", 0.1745, 0.6017, 0.9594], ["S", "4e", 0.196, 0.7087, 0.7821], ["S", "4e", 0.242, 0.5819, 0.167], ["S", "4e", 0.2861, 0.5856, 0.66], ["S", "4e", 0.3801, 0.0651, 0.8732], ["S", "4e", 0.4059, 0.2493, 0.0146], ["S", "4e", 0.4295, 0.0927, 0.3792], ["S", "4e", 0.4802, 0.2436, 0.1936]], "relaxed_in": "r²SCAN+D3", "starting_structure": "a measured one from the Crystallography Open Database", "before_relaxation": {"space_group": "P2_1/c", "cell": {"a": 10.74, "b": 9.899, "c": 21.078, "beta": 118.68}, "sites": [["Ag", "4e", 0.0198, 0.1054, 0.4298], ["Ag", "4e", 0.0321, 0.6089, 0.5712], ["Ag", "4e", 0.3215, 0.1099, 0.2414], ["Ag", "4e", 0.3365, 0.6953, 0.0858], ["Ag", "4e", 0.3581, 0.6426, 0.9187], ["Ag", "4e", 0.3824, 0.5097, 0.5307], ["Ag", "4e", 0.3886, 0.1053, 0.7566], ["Pb", "4e", 0.0662, 0.5434, 0.2809], ["P", "4e", 0.0272, 0.7434, 0.417], ["P", "4e", 0.3133, 0.7493, 0.732], ["P", "4e", 0.3305, 0.2486, 0.4052], ["S", "4e", 0.0863, 0.2434, 0.6935], ["S", "4e", 0.1126, 0.2418, 0.0444], ["S", "4e", 0.115, 0.2376, 0.3516], ["S", "4e", 0.1424, 0.567, 0.4332], ["S", "4e", 0.173, 0.6031, 0.9599], ["S", "4e", 0.1973, 0.7095, 0.7837], ["S", "4e", 0.2389, 0.5788, 0.1696], ["S", "4e", 0.286, 0.5947, 0.66], ["S", "4e", 0.3788, 0.0693, 0.8726], ["S", "4e", 0.4021, 0.2494, 0.0137], ["S", "4e", 0.4211, 0.092, 0.3771], ["S", "4e", 0.4795, 0.2376, 0.1927]]}}, "values": {"volume_Å3_per_atom": 21.18, "density_g_per_cm3": 4.91, "formation_energy_eV_per_atom": -0.303, "band_gap_eV": 1.98, "least_direct_gap_eV": 1.98, "magnetic_order": "none"}, "measured": ["The calculation began from the structure of COD 4344998 (Fan et al., Inorganic Chemistry, 2017, doi:10.1021/acs.inorgchem.6b02667)."], "notes_on_the_results": {"notes": ["Relaxed Ag₇PbP₃S₁₂: space group P2_1/c, 92 atoms in the primitive cell, 21.18 Å³ per atom, 4.91 g/cm³", "Neighbours: Ag1 and Ag3 have 4 S at 2.52 to 2.67 Å and 1 Ag at 2.85 to 2.86 Å [AgS₄, with angles of 91 to 126°]. Ag2 has 5 S (3 at 2.46 to 2.54 and 2 at 3.36 to 3.44 Å) and 1 Ag at 2.86 Å [1 more S at 3.63 Å]. Ag4 has 4 S at 2.56 to 2.76 Å and 1 Ag at 3.04 Å [AgS₄, with angles of 74 to 133°]. Ag5 has 4 S at 2.50 to 2.67 Å [AgS₄, with angles of 92 to 127°]. Ag6 has 3 S (1 at 2.45, 1 at 2.46 and 1 at 2.62 Å) and 1 Ag at 3.04 Å [AgS₃, flat, with angles of 100, 103 and 157°]. Ag7 has 5 S (3 at 2.51 to 2.54 and 2 at 3.06 to 3.19 Å) and 1 Ag at 2.85 Å [1 more S at 3.58 Å]. Pb has 8 S at 2.89 to 3.42 Å [1 more S at 3.78 Å]. P1, P2 and P3 have 4 S at 2.02 to 2.10 Å. S1 has 1 P at 2.05 Å, 2 Ag at 2.64 and 3.19 Å and 2 Pb at 2.91 and 3.35 Å. S2, S10 and S12 have 1 P at 2.02 to 2.04 Å and 2 Ag at 2.50 to 2.67 Å. S3 has 1 P at 2.03 Å, 2 Ag at 2.62 and 3.36 Å and 2 Pb at 3.18 and 3.25 Å. S4 and S9 have 1 P at 2.09 to 2.10 Å, 2 Ag at 2.45 to 2.54 Å and 1 Pb at 2.91 to 3.12 Å. S5, S7 and S11 have 1 P at 2.05 to 2.07 Å and 3 Ag at 2.52 to 2.73 Å. S6 has 1 P at 2.05 Å, 1 Ag at 2.59 Å and 2 Pb at 2.89 and 3.42 Å. S8 has 1 P at 2.08 Å and 4 Ag at 2.46 to 3.06 Å. The shortest Ag–P distance is 3.27 Å, Pb–P 3.69 Å and Ag–Pb 3.97 Å.", "DFT ends in this structure both from the starting structure and from a learned potential's guess.", "Formation energy: −0.303 eV per atom, from fcc Ag (space group Fm-3m), fcc Pb (space group Fm-3m), black P (space group Cmce; measured enthalpies usually start from red P or else from white P, which lies higher) and orthorhombic S₈ (space group Fddd).", "Magnetism: no moments survive from a start with parallel spins.", "Band gap (r²SCAN+D3): 1.98 eV, direct, at the zone-boundary point k = (0.5, 0, 0). The valence bands are as high at a point near k = (0.16, 0, 0.07), to within 0.01 eV. Spin–orbit coupling, which is left out, may narrow this gap. In our tests on 186 insulators with lead, pooled over methods from PBE and r²SCAN to hybrids and G₀W₀, it took 0.3 eV off the gap in the median, and up to 1.4. Here k is in the reciprocal axes of the conventional cell."]}, "run_times": {"this_calculation": ["The learned potential PET-MAD, first guess at the structure, which DFT may not use (92 atoms): 18 s on 4 vCPUs (Intel Xeon).", "r²SCAN+D3 single point, 3 runs (92 atoms): from 46 s to 2.4 min (both of those: 8 k-points, spin-polarised) on 16 vCPUs, summing to 4.4 min.", "r²SCAN+D3 relaxation, 2 runs (92 atoms): 66 s (4 k-points, 7 steps) and 68 s (8 k-points, 9 steps) on 16 vCPUs (AMD EPYC).", "r²SCAN+D3 single point with band energies, 2 runs (92 atoms, 8 k-points): 85 s (bands at 39 k-points) and 3.1 min (bands at 23 k-points) on 16 vCPUs.", "s-dftd3, D3 dispersion energies at several volumes (92 atoms): 2 s on 4 vCPUs (AMD EPYC).", "Together these used 3.0 vCPU-hours."]}}